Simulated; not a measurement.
{"formula": "Y3ScO6", "space_group": "R-3", "property": "point defect", "of": {"defect": "Sc on Y's site"}, "method": {"name": "r²SCAN supercell at one k-point, searched from several starting structures in PBEsol, relaxed in VASP, given its energies by single points in our DFT code, corrected for its size, and set against HSE06's band edges, with VASP's changes of energy in a larger supercell of 180 atoms", "program": "VASP 6.6.1 for the supercells' structures, with our DFT code for their energies, our DFT code for the band edges and the permittivity, and pydefect 0.10.1 for the correction", "known_error": "This sort of defect wasn't checked systematically, but donors' levels deeper than 0.1 eV were 0.4 eV from measured ones on average, and anion vacancies' 0.6 eV, and localised holes were up to 0.8 eV too deep; formation energies were 0.5 eV off for Schottky and Frenkel pairs, nearly all in halides, and a like calculation of neutral oxygen vacancies was 0.8 eV off; those tests had no larger supercell. All those tests but the oxygen vacancies' had VASP's energies for the supercells, and not our DFT code's. The cells weren't relaxed again in our DFT code, which would usually change the energies only slightly. A capture's relaxation and emission peak are more sensitive to that."}, "notes": ["Charges from +2 to −4 were calculated, in a supercell of 80 atoms whose images lie 11.0 Å apart. There, at one mean-value k-point, away from Γ, VASP relaxed 50 defect structures with PBEsol, and then, with r²SCAN, the best at each charge that the defect held. A relaxation stops, often at its first step in the second functional, once it is predicted to gain under 4 meV more in the first or 8 meV in the second, and that gain is counted. One that runs out of steps may have up to 50 meV left. The size correction (after Kumagai and Oba) uses a static permittivity of 12.2 to 13.6 by axis.", "Where Sc has a partly filled d or f shell, its levels are less sure, since r²SCAN misplaces such a shell.", "The remaining notes are on the crystal's structure and ground state.", "The gap in r²SCAN is typically 20 to 30% too narrow, by our tests."], "caution": "Some of these results are doubtful; see the notes after them.", "structure": {"cell": {"a": 9.444, "c": 10.956}, "sites": [["Y", "18f", 0.0412, 0.267, 0.2058], ["Sc", "3a", 0, 0, 0], ["Sc", "3b", 0, 0, 0.5], ["O", "18f", 0.0278, 0.1856, 0.8797], ["O", "18f", 0.0274, 0.2092, 0.4033]], "relaxed_in": "r²SCAN", "starting_structure": "a calculated one from the Materials Cloud three-dimensional crystals database, as copied in the data set Massive Atomic Diversity"}, "values": {"host_band_gap_eV": 6.22, "stable_charges": [2, 1, 0, -1], "further_charges_may_be_stable": true, "transition_levels": [{"charges": "+2/+1", "above_valence_band_eV": null, "below_conduction_band_eV": null}, {"charges": "+1/0", "above_valence_band_eV": 0.71, "below_conduction_band_eV": 5.51, "kind": "hole localised at the defect"}, {"charges": "0/-1", "above_valence_band_eV": 5.85, "below_conduction_band_eV": 0.37}], "formation_energy_with_fermi_level_at_valence_band_top_eV": {"+2": -0.7, "+1": -0.38, "0": 0.32, "-1": 6.17}, "formation_energy_with_fermi_level_in_mid_gap_eV": 0.32, "growth_for_these_energies": {"favours_the_defect": "most", "chemical_potentials_from_elements_at_0_K_eV": {"Sc": -7.99, "Y": -8.04}, "in_equilibrium_with": ["solid Sc₂O₃ from the Materials Project"]}, "opposite_growth": {"chemical_potentials_from_elements_at_0_K_eV": {"Sc": -0.01, "Y": 0.0}, "in_equilibrium_with": ["solid Y₂O₃ from the Materials Project"], "adds_to_formation_energy_eV": 0.07}, "unpaired_electrons": {"+2": 0, "+1": 1, "0": 0, "-1": 1}, "capture_of_a_carrier": {"charge_before": 1, "captures": "electron", "zero_phonon_line_eV": 5.51, "relaxation_energy_eV": 1.2, "mean_phonon_energy_meV": 57, "huang_rhys_factor": 21.0, "classical_barrier_to_nonradiative_capture_eV": 3.86, "emission_peak_if_radiative_eV": 4.31, "emission_width_at_300_K_eV": 0.69}}, "ground_state": {"method": "r²SCAN", "program": "our DFT code", "energy_above_hull_meV_per_atom": 0, "magnetic_order": "none"}, "notes_on_the_results": {"notes": ["Aligned by the mean electrostatic potential, HSE06's valence-band top lies 0.74 eV below r²SCAN's, and its conduction-band bottom 0.29 eV above r²SCAN's, whose gap is 5.19 eV with the supercell's settings. Unless it is said below, a deep level stays put while those edges move, so its depth changes by that edge's shift.", "The formation energies and levels are from single points in our DFT code with r²SCAN, at the same k-point, on the structures that VASP relaxed: the perfect cell's and the defect's at charges of +2, 0, −1, −2, −3 and −4, and also as the trapped hole distorts it. The elements' energies are our DFT code's too, as the chemical potentials are. The structures, the spins, the orbitals that decide which states count, the changes in the larger supercell and the relaxation that follows a capture are VASP's. So are r²SCAN's own gap and band edges above, and the energy by which the perfect crystal traps a carrier, which therefore compares only roughly with the energies here.", "With r²SCAN, VASP also relaxed the states that are stable or nearly so in a larger supercell, of 180 atoms whose images lie 14.5 Å apart, and corrected them likewise. That changed their energies by +0.01 eV at +2, −0.01 eV at +1 with the hole trapped, 0.00 eV at 0, +0.05 eV at −1, +0.14 eV at −2, +0.13 eV at −3 and +0.20 eV at −4. The results include those changes, while the structures, the relaxation that follows a capture and any other state's energy are the first cell's. Counting from the valence-band top, the first cell alone gave (+2/+1) unsettled at 0.34 eV; (+1/0) at 0.70 eV; (0/−1) at 5.80 eV; (−1/−2) at 5.87 eV; (−2/−4) at 6.14 eV. Not all of that is settled.", "The level (+2/+1) isn't settled, since if the localised hole comes out too deep, it comes out too near the valence band. The crossing (+2/0) doesn't depend on that, and lies 0.51 eV above the valence-band top. At the level (+1/0) the hole is localised on a pair of O that were 2.72 Å apart. Its energy is taken from the orbital that it empties, in the distorted cell with that orbital filled, since r²SCAN would spread it out, and moves with the valence-band top from r²SCAN to HSE06.", "At a charge of 0, it has 6 O at 2.10 to 2.26 Å, where Y had 6 O at 2.22 to 2.33 Å. At a charge of −1, with one unpaired electron and 53% of the atoms' spin on one Sc and one Y, it has 6 O at 2.11 to 2.23 Å, where Y had 6 O at 2.22 to 2.33 Å. At a charge of +2, it has 6 O at 2.01 to 2.18 Å, where Y had 6 O at 2.22 to 2.33 Å, and lies 0.3 Å off the site, and one O atom has moved 0.9 Å off its site. At a charge of −2, it has 6 O at 2.09 to 2.23 Å, where Y had 6 O at 2.22 to 2.33 Å. At a charge of −3, with one unpaired electron and 38% of the atoms' spin on one Sc, it has 6 O at 2.08 to 2.22 Å, where Y had 6 O at 2.22 to 2.33 Å. At a charge of +1 the defect has the localised hole. It is shared by two O, which close from 2.72 to 2.42 Å and hold 44% and 32% of its orbital.", "At a charge of +1 the defect can capture an electron from the conduction-band bottom, which frees 5.51 eV. The atoms then move, by 2.2 amu^½ Å in mass-weighted distance, and give 1.20 eV to phonons, so the emission peaks at 4.31 eV. Of that relaxation, 0.33 eV is the correction for the cell's size, mostly for the ions' polarisation beyond it. The motion and its forces are only those within the cell. By the forces that set off that motion, the phonons' mean energy is 57 meV, and so the Huang–Rhys factor is 21. That makes the band 0.62 eV wide at half its height in the cold, and 0.69 eV at 300 K. The two states' parabolas cross 3.9 eV up, which is the classical barrier to capture without light. Any error in HSE06's gap passes into these energies. Stiff modes rule the phonons' mean energy, so the Huang–Rhys factor is a lower bound. The electron is taken from its band's edge, though by this method it first traps itself in this crystal, by 0.56 eV, which would lower the zero-phonon line by as much. In our tests in GaN, this method's emission peaks were 0.15 to 0.9 eV too low.", "At a charge of −2, but for the move of the conduction-band bottom to HSE06's, electrons are bound hardly more deeply than in the perfect crystal, if at all, and may lie on the host. So that charge isn't counted. At a charge of −3, but for the move of the conduction-band bottom to HSE06's, electrons are bound hardly more deeply than in the perfect crystal, if at all, and may lie on the host. So that charge isn't counted. By this method a hole also traps itself in the perfect crystal, by 0.48 eV, so no more than the rest of its depth binds it to the defect. Whether a charge more negative than −1 is stable isn't known, since that turns on an energy that this method can't give.", "These numbers aren't settled, and are only for information. With the Fermi level at the valence-band top, the formation energy came out at 12.14 eV at a charge of −2, 18.28 eV at −3 and 24.47 eV at −4. Counted from the valence-band top, the runs put the level (+2/+1) at 0.32 eV, the level (−1/−2) at 5.96 eV, the level (−2/−3) at 6.14 eV and the level (−3/−4) at 6.20 eV.", "O₂ is taken as no richer than at 1000 K and 1 bar, and all else is at 0 K. With the Fermi level less than 0.38 eV above the valence-band top, or less than 0.04 eV below the conduction-band bottom, its energy is below zero, so it would form until it had pushed the Fermi level back.", "By this method, the last electron at a charge of −1 is bound hardly more deeply, if at all, than one that traps itself in the perfect crystal, which gains 0.56 eV with its self-interaction avoided. So it may belong or pass to the host, and that charge may not be stable. The charge +1 is stable by only 0.20 eV, which is within this method's error, so it may not be stable at all. An electron that might trap itself beside it wasn't sought. This Sc has no valence electron left to give once the defect's charge is 0, so at +2 the further holes are on the host's atoms, some of which may have formed a new bond. Only the nearest neighbours are listed, so longer bonds may be left out. HSE06 often makes so wide a gap too narrow, by a few tenths of an eV or, in the widest, by over 2 eV, so levels may lie further from one edge or both than is given, and one just inside the true gap may be missed. The edges' error also passes into the formation energies of charged states, and of those with a shallow or localised carrier."]}, "run_times": {"this_property": ["Our DFT code, r²SCAN single point, 9 runs: from 10 s (20 atoms, 54 k-points) to 4.0 min (80 atoms, 1 k-point, spin-polarised, charged cell) on 4 vCPUs (Intel Xeon), summing to 13 min.", "Our DFT code, HSE06 single point with band energies (20 atoms, 3×3×3 k-mesh, bands at 6 k-points): 87 s on 16 vCPUs (AMD EPYC).", "Our DFT code, r²SCAN single point with band energies, 2 runs (20 atoms, 81 k-points): 8 s (bands at 4 k-points) and 17 s (bands at 14 k-points) on 4 vCPUs.", "Our DFT code, r²SCAN DFPT Γ-point phonons, permittivity and Born charges with their ground state (20 atoms, 54 k-points, further k-points of its own for the field's response): 1.7 min on 16 vCPUs (Intel Xeon).", "pydefect, finite-size charge corrections, 68 runs: 2 to 4 s each on 4 vCPUs (AMD EPYC), summing to 2.9 min.", "Its runs, timed or not, include those on the perfect crystal, and any on an element, but not those behind its hull of competing phases."]}}